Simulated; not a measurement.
{"subject": "a clean grain boundary", "material": "Ti (hcp)", "boundary": "(21-32) twin boundary", "method": "Plane-wave PAW DFT in our DFT code, at 0 K, without vibrations or spin–orbit coupling. The cell is a periodic bicrystal of 56 atoms, with two equivalent boundaries about 12 Å apart. r²SCAN relaxed its atoms (to 0.01 eV/Å, from a shaken start in place of the program's test for saddles) and its third vector, with the other two held at r²SCAN's bulk lattice. The boundary's energy is the bicrystal's excess over the perfect crystal, on the same k-points in the plane. The work of separation is the energy to part one boundary into two faces in the same repeat, so it has no plastic work and no larger reconstruction. The faces are as the cut leaves them, and may keep part of the boundary. r²SCAN relaxed the faces on a coarser mesh, and their energy is on the bicrystal's. The values in PBEsol and RPBE are single points on r²SCAN's structures, scaled evenly to each method's own bulk volume. The bicrystal's mesh has 84 k-points, a Gaussian smearing of 0.15 eV is extrapolated to none, and the smooth cutoff's middle is 450 eV in r²SCAN, 450 eV in PBEsol and 450 eV in RPBE. The search for lower electronic states was on for these energies.", "search": "Potentials only proposed the structures. 13,185 trials, many with annealing, varied the grains' slide and the boundary's number of atoms, in repeats of up to 2 coincidence cells. Most ran on the learned potential NEP89, and the learned potential PET-MAD ranked the best. The first two searches, which were independent, did not end on the same energy. r²SCAN relaxed 7 candidates, and this is the lowest that ended soundly, or the simplest within 0.003 J/m² plus 0.7% of it. The cut is the weakest that the potential found among 39 flat and wavy ones, with the two weakest compared in r²SCAN.", "lab_check": "This sort missed its lab check, of clean boundaries in metals. The median of three of our higher-energy boundaries stood for a polycrystal. The energies were measured hot, and ours are at 0 K. Works of separation are unchecked.", "our_tests": "These are of samples from all our crystals. Of 62 boundaries searched again, about three times as long and from other seeds, 4 fell by 3 to 5% in energy and no other by over 1%. In 30, grains 1.7 times as thick changed the energy by 1.3% on average (at most 6.5%), and the excess volume by 0.03 Å (10% of its mean). Relaxing 13 again, with no symmetry and the program's own tolerances and test for saddles, left 12 within 0.5%, while one grain of the other transformed. On six, VASP's r²SCAN was within 3% of our DFT code's in the work of separation, and in the energy within 4%, or 0.003 J/m² for a twin of 0.02.", "doubts": ["In our r²SCAN single points the ω phase lies about 15 meV an atom below hcp, so an ω-like core would be favoured.", "Some of these results are doubtful; see the notes after them."], "geometry": {"relation": "The upper grain is the lower one turned by 180° about the boundary's normal.", "disorientation_deg": 50, "lower_grain's_directions": {"x": "[2-1-1-3]"}, "r²SCAN_lattice_constants_A": [2.936, 2.936, 4.638], "in_series": ["twins by 180° about the boundary's normal"]}, "boundary_energy_J_m2": {"r²SCAN": 0.784, "PBEsol": 0.729, "RPBE": 0.744}, "work_of_separation_J_m2": {"r²SCAN": 3.42, "PBEsol": 3.8, "RPBE": 3.05}, "agreement": "The methods agree on the sign of the boundary's energy, and span 7% of r²SCAN's value. The methods agree on the sign of the work of separation, and span 22% of r²SCAN's value.", "r²SCAN_plain_faces": {"about": "r²SCAN relaxed the perfect crystal's slab, 14 Å thick or more and in its smallest repeat, at the flat cut on this plane that the potential found weakest. Where the grains' planes differ, it's the mean of their two slabs. The work to those faces is the work of that cleaving less the boundary's energy.", "work_of_cleaving_the_perfect_crystal_J_m2": 4.21, "work_of_separation_to_those_faces_J_m2": 3.43}, "r²SCAN_form": {"about": "A bond joins atoms within 3.52 Å. An atom is disturbed if its nearest shells, of twelve or more atoms, lie, as a root mean square, over a tenth of the shortest bond from their places in either grain. A hole's radius is the distance from its middle to the nearest nucleus. Counts are for one boundary.", "excess_volume_A3_per_A2": 0.04, "repeat_in_coincidence_cells": 1, "repeat's_area_A2": 39.0, "the_boundary's_plane_is": "no mirror or glide plane", "disturbed_atoms_per_nm2": 33.3, "net_bonds_missing_per_nm2": 2.6, "bonds_cut_in_separation_per_nm2": 48.7, "shortest_distances_A": {"bicrystal": {"Ti–Ti": 2.55}, "bulk": {"Ti–Ti": 2.87}}, "roomiest_hole's_radius_A": {"bicrystal": 2.07, "bulk": 2.05}}, "r²SCAN_sites": {"about": "The 12 most disturbed of the boundary's unlike sites, and then the bulk's.", "columns": ["element", "height_over_the_boundary_A", "in_each_repeat", "bonds", "shortest_bond_A", "mean_bond_A", "voronoi_volume_A3", "moment_muB"], "rows": [["Ti", 0.41, 1, 12, 2.62, 2.87, 15.8, 0.13], ["Ti", 0.49, 1, 11, 2.77, 2.98, 19.2, -0.09], ["Ti", -0.27, 1, 13, 2.68, 3.02, 17.8, 0.3], ["Ti", -1.57, 1, 11, 2.64, 2.86, 16.5, 0.03], ["Ti", -1.48, 1, 14, 2.73, 3.02, 18.1, -0.01], ["Ti", 1.6, 1, 12, 2.76, 2.93, 17.8, -0.16], ["Ti", 0.9, 1, 12, 2.55, 2.86, 15.9, -0.05], ["Ti", 1.36, 1, 12, 2.57, 2.94, 17.6, 0.02], ["Ti", -1.06, 1, 11, 2.55, 2.88, 17.0, 0.19], ["Ti", 2.39, 1, 12, 2.68, 2.92, 17.3, -0.03], ["Ti", -1.94, 1, 11, 2.76, 2.92, 18.0, 0.11], ["Ti", 2.88, 1, 11, 2.62, 2.84, 16.8, 0.03], ["Ti", "bulk", null, 12, 2.87, 2.9, 17.3, 0.0]]}, "r²SCAN_other_forms": [{"repeat_in_coincidence_cells": 1, "boundary_energy_J_m2": 0.794, "excess_volume_A3_per_A2": 0.01}, {"repeat_in_coincidence_cells": 1, "boundary_energy_J_m2": 0.826, "excess_volume_A3_per_A2": 0.07}], "r²SCAN_structure": {"about": "The relaxed bicrystal, in Cartesian Å. One boundary lies at z = 12.47, and the other at about 0.", "cell": [[5.489, 0.0, 0.0], [2.349, 7.104, 0.0], [0.0, 0.0, 24.945]], "atoms": ["Ti 5.66 4.78 0.41", "Ti 2.53 0.35 0.49", "Ti 2.89 5.02 0.90", "Ti 5.23 0.31 1.36", "Ti 1.45 2.65 1.60", "Ti 4.30 3.09 2.39", "Ti 6.42 5.22 2.88", "Ti 3.71 6.02 3.22", "Ti 3.30 0.88 3.52", "Ti 0.56 1.52 4.10", "Ti 2.53 3.66 4.45", "Ti 5.24 4.16 5.13", "Ti 7.20 6.28 5.37", "Ti 4.43 6.84 5.91", "Ti 4.09 1.80 6.15", "Ti 1.34 2.41 6.72", "Ti 3.29 4.50 7.17", "Ti 6.06 5.15 7.72", "Ti 0.11 0.13 8.15", "Ti 2.83 0.78 8.47", "Ti 4.93 2.77 8.75", "Ti 2.18 3.33 9.56", "Ti 4.08 5.51 9.74", "Ti 6.80 5.93 10.53", "Ti 3.73 1.53 10.90", "Ti 0.98 0.75 10.99", "Ti 5.63 3.58 11.42", "Ti 3.21 4.76 12.20", "Ti 2.18 2.32 12.88", "Ti 5.31 6.76 12.96", "Ti 4.95 2.09 13.37", "Ti 2.61 6.80 13.83", "Ti 6.39 4.46 14.08", "Ti 3.54 4.01 14.86", "Ti 1.42 1.88 15.35", "Ti 4.13 1.08 15.69", "Ti 4.54 6.23 16.00", "Ti 7.28 5.59 16.57", "Ti 5.31 3.45 16.92", "Ti 2.60 2.95 17.60", "Ti 0.64 0.83 17.84", "Ti 3.41 0.26 18.38", "Ti 3.75 5.31 18.62", "Ti 6.50 4.69 19.20", "Ti 4.55 2.60 19.64", "Ti 1.78 1.95 20.20", "Ti 7.73 6.98 20.62", "Ti 5.01 6.32 20.94", "Ti 2.91 4.33 21.22", "Ti 5.66 3.77 22.03", "Ti 3.76 1.59 22.21", "Ti 1.04 1.17 23.00", "Ti 4.11 5.57 23.37", "Ti 6.85 6.36 23.47", "Ti 2.20 3.52 23.89", "Ti 4.63 2.35 24.67"]}, "notes_on_the_results": {"doubts": ["The grains are distorted even in their middles (an atom's neighbours lie up to 0.14 Å from their places), so the two boundaries interact. ", "Its other forms may differ from it only in their grains' thickness.", "In r²SCAN the bicrystal is spin-polarised.", "In r²SCAN, PBEsol and RPBE the cleaved cell is spin-polarised."]}, "run_times": ["search for the boundary's low forms, on the learned potential NEP89 (in LAMMPS) and the learned potential PET-MAD, 6 runs: 755 to 1,113 s each on 16 vCPUs (AMD EPYC).", "r²SCAN relaxation of the bulk, in our DFT code (2 atoms): 21 s on 16 vCPUs (AMD EPYC).", "r²SCAN relaxation of one form of the boundary, with single points of it and of the perfect crystal, in our DFT code, 7 runs (56 to 118 atoms): 298 to 813 s each on 16 vCPUs (Intel Xeon).", "r²SCAN single points of the bicrystal and the perfect crystal, in our DFT code (56 atoms): 1,798 s on 16 vCPUs (AMD EPYC).", "search for the weakest cut, on the learned potential PET-MAD (56 atoms): 67 s on 16 vCPUs (AMD EPYC).", "r²SCAN relaxation and single point of the cleaved cell, in our DFT code, 2 runs (56 atoms): 8,610 to 15,481 s each on 16 vCPUs (Intel Xeon).", "PBEsol relaxation of the bulk, in our DFT code (2 atoms): 16 s on 16 vCPUs (AMD EPYC).", "PBEsol single points of the bicrystal and the perfect crystal, in our DFT code (56 atoms): 19 s on one H100.", "PBEsol single point of the cleaved cell, in our DFT code (56 atoms): 42 s on one H100.", "RPBE relaxation of the bulk, in our DFT code (2 atoms): 20 s on 16 vCPUs (AMD EPYC).", "RPBE single points of the bicrystal and the perfect crystal, in our DFT code (56 atoms): 30 s on one H100.", "RPBE single point of the cleaved cell, in our DFT code (56 atoms): 65 s on one H100.", "r²SCAN single points of the bicrystal and the perfect crystal, in our DFT code, 2 runs (60 to 64 atoms): 56 to 79 s each on one H100.", "search for the perfect crystal's weakest flat cut, on the learned potential PET-MAD (32 atoms): 38 s on 8 vCPUs (AMD EPYC).", "r²SCAN relaxation and single point of the cleaved cell, in our DFT code (32 atoms): 123 s on one H100."]}